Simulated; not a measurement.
{"formula": "Ba2MgRh4Sb3", "space_group": "P-4m2", "property": "magnetic ground state among collinear orders", "method": {"name": "r²SCAN", "program": "dft", "known_error": "On metals with no moment on V to Ni or in an f shell in our tests, it told rightly whether a magnet has a net moment or is an antiferromagnet in 4 of 7, gave moments to 7 of 18 that have no magnetic order, and made weak magnets' moments several times too large. Its competing phases and elements may have used any of our builds. Put on one zero, their energies agreed within 0.13 meV per atom in nine of ten, but about one magnetic run in fifty ended in another state."}, "notes": ["The moments are spins alone, and a site's is that within a sphere whose radius is about 0.4 of its atom's shortest bond.", "A label such as Rh1 counts that element's sites, in the structure's order.", "The values with spin–orbit coupling rest on a further run, with no atom moved and the spins started along c. All the others leave it out.", "The magnetic orders were compared without spin–orbit coupling, which is strong on Rh, and can change which is lowest."], "caution": "Some of these results are doubtful; see the notes after them.", "values": {"magnetic_order": "ferromagnetic", "kind_of_order_is_decided_in_this_method": false, "net_moment_μB_per_formula_unit": 0.78, "magnetisation_T": 0.04, "site_moments_μB": {"Rh1": 0.33, "Rh2": 0.31}, "spin_polarisation_at_fermi_level_percent": -3, "with_spin_orbit": {"sizes_of_spin_moments_μB": {"Rh": {"from": 0.02, "to": 0.3}}, "net_spin_moment_μB_per_formula_unit": 0.75}, "without_it_on_the_same_k_points": {"sizes_of_spin_moments_μB": {"Rh": {"from": 0.02, "to": 0.31}}, "net_spin_moment_μB_per_formula_unit": 0.79}, "list_of_orders": [{"order": "spins opposed in all of the Rh1–Rh1 pairs at 10.96 Å", "energy_meV_per_magnetic_atom": -0.2}, {"order": "parallel spins", "energy_meV_per_magnetic_atom": 0}, {"order": "no moments", "energy_meV_per_magnetic_atom": 9.3}]}, "structure": {"cell": {"a": 4.556, "c": 10.964}, "sites": [["Ba", "2g", 0, 0.5, 0.2497], ["Mg", "1a", 0, 0, 0], ["Rh", "1c", 0.5, 0.5, 0.5], ["Rh", "1d", 0, 0, 0.5], ["Rh", "2g", 0, 0.5, 0.8714], ["Sb", "1b", 0.5, 0.5, 0], ["Sb", "2g", 0, 0.5, 0.6252]], "relaxed_in": "r²SCAN", "starting_structure": "a calculated one from the Alexandria database"}, "ground_state": {"method": "r²SCAN", "program": "dft", "energy_above_hull_meV_per_atom": 79}, "notes_on_the_results": {"notes": ["By their coarse meshes of k-points, the list's energies can be several meV off.", "The polarisation is averaged over about 0.1 eV, and is negative since it favours the minority spin.", "The magnetic order is undecided, since the lowest states are too close to rank with confidence. One of them has opposed spins and no net moment, and the values are for another. DFT often gives a metal weak moments that the real one lacks, so this one's may not be real.", "This is the lowest state found from 11 collinear starts. The list's distances and energies, per magnetic atom, are from rougher runs with fewer k-points, on the structure relaxed from parallel spins. With the full k-points, and relaxed only where that promised a gain, the best other state lies 0.6 meV per magnetic atom higher. The atoms that count as magnetic here are half of the Rh."]}}